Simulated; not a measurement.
{"fragment": "CH3", "formula": "CH3", "covered_by": "F*, 22 in the cell, or 13.9 a nm²", "face": "MnP-type RhSi(011)", "about": "Part of a network of reactions for the thermal atomic layer deposition of RhSi on itself. The slab was cut from the crystal at rev-vdW-DF2's lattice (a = 5.570, b = 3.107, c = 6.393 Å), and is 7.0 Å thick, with its lowest 50% of atoms held and Si outermost. In rev-vdW-DF2 it had the lowest surface energy of 38 endings of 9 low-index faces that aren't polar, each in its smallest cell, at chemical potentials midway between those of the film's equilibria with its two neighbouring solids. In rev-vdW-DF2's tests of this slab with Cl, CO and an adatom, a finer k-mesh than the energies' moved an energy of adsorption by up to 0.02 eV (1.2%), and more held layers by 0.05 eV (3.8%), where the percentages are of those energies' mean size. The film is taken to be this form of the crystal, though it may grow in another, or be amorphous.", "method": "Plane-wave PAW DFT in our DFT code. rev-vdW-DF2 made the structures and vibrations, from starts that learned potentials proposed, and r²SCAN+rVV10, optB88-vdW and RPBE are single points on those structures. optB88-vdW is close kin to rev-vdW-DF2, so their agreement shows little. RPBE has no dispersion, so it binds large fragments too weakly, to the slab and to each other. A star marks what is adsorbed. Energies are electronic, with no zero-point energy unless they say so. PET-MAD ran with D3 dispersion. The slab is Rh48Si48, with its lowest 48 atoms held, in a cell of 1.58 nm² by 25 Å, with a dipole correction. Its k-mesh is 2×2 shifted for structures and 2×2 shifted for energies, which are extrapolated from a Gaussian smearing of 0.2 eV. Each energy had a search for lower electronic states. rev-vdW-DF2's also tested for a magnet, and the other methods have spin only where it found one. In a bond or a structure the slab's atoms are marked (s) and the layer's (l), and z is from the slab's highest atom under the layer alone. Atoms count as bonded within 1.22 times the sum of their covalent radii plus 0.1 Å, and hollows of different stacking aren't told apart. Wavenumbers are with the slab held still, so by the reduced mass the stretch of a bond to one of its atoms is too low, by up to about half where that atom is much the lighter. The layer is held still too, so the stretch of a heavy atom's bond to one of its light atoms can be several times too low. The layer's copies are spectators, and whatever the equation names is added to them. Every structure has that same count, which stay whole on the slab but are arranged anew, and its energy is taken against the layer alone, as its own search arranged it, which needn't be the lowest way. What is added can squeeze the spectators into the rest of a small cell, which can cost more than on a wide face at this coverage. Only a metal atom that is added, bare or in a complex, may bond to spectators, and not if one of its ligands is their like. Any other bond to one counts as another species, and so as another step. Whether such a layer would form, or last at a process's temperature, isn't tested here.", "the_layer_alone_in_rev-vdW-DF2": {"copies_by_their_bonds": {"F to 1 Si": 18, "F to 1 Rh and 1 Si": 3, "F to 2 Rh and 1 Si": 1}, "copies_under_a_slab_atom": 2, "it_rebuilds_the_face": "It moves atoms of the slab by up to about 1.7 Å."}, "known_errors": ["Against 9 binding energies of H, O and small molecules on Ru, Rh and Ir, derived from measurements, the mean absolute error was 0.33 eV (29% of the mean size) in rev-vdW-DF2, 0.49 (43%) in r²SCAN+rVV10, 0.33 (29%) in optB88-vdW and 0.29 (25%) in RPBE. In rev-vdW-DF2, all of them were too strong. RPBE's error is mostly that of NH₃ and two alkanes, which it binds too weakly or not at all. In rev-vdW-DF2, 7 differences between them of over 0.2 eV (0.61 on average) were 25% off, and 100% had the right sign. So rev-vdW-DF2 missed our pass mark (0.2 eV and 25%, with differences under 50% off and 85% right in sign). Trends between faces are barely tested. No measured case had a halogen, a precursor or a large ligand, or was on Mo or a compound.", "That check is of clean faces. Among spectators only two values were checked, water's binding among O on Ru and CO's barrier to burning among O on Rh (with 0.44 of a layer, against the measured 0.5), and the mean absolute error was 0.18 eV (20% of the mean size) in rev-vdW-DF2, 0.33 (37%) in r²SCAN+rVV10, 0.18 (21%) in optB88-vdW and 0.27 (30%) in RPBE. These are too few for a pass.", "A lower arrangement may exist. A fragment that is no step's reactant has seldom had such a start.", "Of 161 random states and tops on covered faces, a search twice as long from another seed found one lower by over 0.1 eV for 29 (18%), by 1.12 eV at most, and only a higher one for 25. It found one for 1 of the 2 that had none.", "In 14 random cases with no spin in the narrower cells, VASP's r²SCAN+rVV10 gave the saddles' heights over their two ends within 0.008 eV of this program's on average (1.0% of their mean size), and 0.04 eV at worst."], "search": "The learned potential PET-MAD relaxed 120 starts, and then 160 changes to the lowest. Some were set aside, as one of the slab's atoms left its site (39 starts); a spectator rose out of contact with the slab (14 starts). Another learned potential relaxed the lowest again. DFT relaxed 4 of the proposed structures.", "reaction": "CH3(g) → CH3*", "its_energy_eV": {"covered": {"optB88-vdW": -2.24, "RPBE": -1.59, "signs": "agree"}, "clean": {"rev-vdW-DF2": -2.63, "r²SCAN+rVV10": -2.59, "optB88-vdW": -2.62, "RPBE": -2.25}}, "rise_from_the_clean_face_eV": {"rev-vdW-DF2": 0.49, "r²SCAN+rVV10": 0.45, "optB88-vdW": 0.38, "RPBE": 0.66, "range": "0.28 eV, 57% of their mean size (0.11 eV without RPBE)", "signs": "agree"}, "in_rev-vdW-DF2": {"bonded": "C to 1 Si", "bonded_on_the_clean_face": "C to 1 Si", "bonds_to_the_slab_Å": {"C1–Si(s)": [1.86]}, "own_bonds_Å": {"C1–H2": 1.1, "C1–H3": 1.1, "C1–H4": 1.1}, "bader_charge_e": -0.55, "bader_charges_e": {"C1": -0.73, "H2": 0.07, "H3": 0.05, "H4": 0.06}, "work_function_eV": {"the_layer_alone": 6.83, "with_it": 6.44}, "to_the_nearest_spectators_Å": ["H2–F(l) 2.61", "C1–F(l) 2.81", "C1–F(l) 2.82"], "structure_Å": "C1 0.00 0.00 1.61; H2 0.27 -1.06 1.62; H3 -1.01 0.12 2.03; H4 0.73 0.56 2.22; Si(s) 0.05 0.71 -0.10; F(l) 1.04 -3.35 0.63; F(l) 1.40 1.68 -0.15; F(l) -1.05 1.95 -0.13"}, "doubts": ["Some of these results are doubtful; see the notes after them."], "notes_on_the_results": {"doubts": ["CH3*, with the layer, moves an atom of the slab by about 1.96 Å, so it doesn't simply lie on the face as that was cut.", "The layer itself may not last. In rev-vdW-DF2 a structure of it in which one of the slab's atoms left its site lay 2.76 eV lower, and was set aside."]}, "run_times": ["a search for a fragment's layers with the learned potential PET-MAD (128 atoms): 7,575 s on 16 vCPUs (AMD EPYC).", "anneals by molecular dynamics, and relaxations with a learned potential, and not DFT (118 atoms): 112 s on one shared H100.", "relaxations with a learned potential, and not DFT, 2 runs (118 to 122 atoms): 1 to 3 s each on one shared H100.", "rev-vdW-DF2 relaxation of a slab in our DFT code, 8 runs (118 to 122 atoms): 146 to 540 s each on 16 vCPUs (AMD EPYC, Intel Xeon).", "rev-vdW-DF2 single point on a slab in our DFT code, with a search for lower electronic states, 6 runs (118 to 122 atoms): 37 to 698 s each on 16 vCPUs (AMD EPYC, Intel Xeon).", "a search for a fragment's poses with the learned potential PET-MAD (100 atoms): 172 s on 16 vCPUs (AMD EPYC).", "a search for a fragment's poses among spectators with the learned potential PET-MAD (122 atoms): 2,413 s on 16 vCPUs (Intel Xeon).", "r²SCAN+rVV10 single point on a slab in our DFT code, with a search for lower electronic states, 3 runs (118 to 122 atoms): 178 to 564 s each on 16 vCPUs (AMD EPYC, Intel Xeon).", "optB88-vdW single point on a slab in our DFT code, with a search for lower electronic states, 3 runs (118 to 122 atoms): 39 to 147 s each on 16 vCPUs (AMD EPYC, Intel Xeon).", "RPBE single point on a slab in our DFT code, with a search for lower electronic states, 3 runs (118 to 122 atoms): 27 to 63 s each on 16 vCPUs (AMD EPYC, Intel Xeon).", "rev-vdW-DF2 force constants of an adsorbate by finite differences in our DFT code (122 atoms): 616 s on 16 vCPUs (AMD EPYC)."]}